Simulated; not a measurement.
{"formula": "Ca3Ni8Ag", "space_group": "R3m", "property": "relaxed structure and formation energy", "method": {"name": "r²SCAN", "program": "dft", "known_error": "On magnetic metals in our tests, it missed measured formation enthalpies by 0.08 eV per atom and volumes by 2% on average. Its competing phases and elements may have used any of our builds. Put on one zero, their energies agreed within 0.13 meV per atom in nine of ten, but about one magnetic run in fifty ended in another state."}, "notes": ["A learned potential took the relaxation's first steps, and DFT finished it. No distortion of lower symmetry was looked for, except any that an order of spins or orbitals brings, so the crystal may be unstable against one.", "The hull is built from a list of measured and predicted phases of these elements, in the same method. Most of those were relaxed by a learned potential and then loosely by DFT, which in a few left the potential's cell as it was.", "In our tests the cohesive energies of 22 transition metals missed by 0.4 eV per atom on average, and a compound carries its elements' errors in proportion.", "The states at the Fermi level are averaged over about 0.1 eV.", "A label such as Ca1 counts that element's sites, in the structure's order.", "The formation energy is relative to fcc Ca, ferromagnetic fcc Ni and fcc Ag.", "Our list of phases has no other structure of this formula, so none was compared."], "caution": "Some of these results are doubtful; see the notes after them.", "values": {"formation_energy_eV_per_atom": -0.076, "energy_above_hull_meV_per_atom": 56, "cohesive_energy_eV_per_atom": 3.94, "band_gap_eV": 0.0, "states_at_fermi_level_per_eV_per_atom": 0.67, "unenhanced_sommerfeld_coefficient_mJ_per_K2_per_mol_of_atoms": 1.58, "density_g_per_cm3": 6.69, "volume_Å3_per_atom": 14.43, "magnetic_order": "ferromagnetic", "kind_of_order_is_decided_in_this_method": false, "net_moment_μB_per_formula_unit": 2.5, "dimensions_of_bonding": 3, "is_polar": true, "nearest_neighbours_Å": {"Ni–Ni": 2.46, "Ca–Ni": 2.81, "Ni–Ag": 2.84}, "neighbours": {"Ca1": "12 Ni (3 at 2.81, 3 at 2.89 and 6 at 2.94 Å), 3 Ag at 3.00 Å and 1 Ca at 3.12 Å", "Ca2": "12 Ni (3 at 2.91, 6 at 2.92 and 3 at 2.96 Å) and 4 Ca (3 at 3.09 and 1 at 3.12 Å)", "Ca3": "12 Ni (6 at 2.87, 3 at 2.93 and 3 at 3.06 Å), 1 Ag at 2.97 Å and 3 Ca at 3.09 Å", "Ni1": "6 Ni at 2.46 Å, 3 Ca at 2.89 Å and 3 Ag at 2.90 Å [icosahedron]", "Ni2": "6 Ni at 2.51 Å and 6 Ca (3 at 2.91 and 3 at 2.93 Å) [icosahedron]", "Ni3": "6 Ni (1 at 2.46, 4 at 2.48 and 1 at 2.51 Å), 4 Ca (1 at 2.81, 2 at 2.87 and 1 at 2.96 Å) and 2 Ag at 2.91 Å [icosahedron]", "Ni4": "6 Ni (3 at 2.46, 2 at 2.50 and 1 at 2.51 Å), 1 Ag at 2.84 Å and 5 Ca (2 at 2.92, 2 at 2.94 and 1 at 3.06 Å) [icosahedron]", "Ag": "12 Ni (3 at 2.84, 3 at 2.90 and 6 at 2.91 Å) and 4 Ca (1 at 2.97 and 3 at 3.00 Å)"}, "lowest_mixture_of_other_formulas": [{"formula": "Ca2Ni7", "space_group": "R-3m", "share_of_atoms": 0.857, "formation_energy_eV_per_atom": -0.105, "structure_is_from": "the Materials Project"}, {"formula": "CaAg2", "space_group": "Imma", "share_of_atoms": 0.071, "formation_energy_eV_per_atom": -0.28, "structure_is_from": "the Materials Project"}, {"formula": "CaAg", "space_group": "Cmcm", "share_of_atoms": 0.071, "formation_energy_eV_per_atom": -0.306, "structure_is_from": "the Materials Project"}], "energy_above_that_mixture_meV_per_atom": 56}, "structure": {"cell": {"a": 4.96, "c": 24.376}, "sites": [["Ca", "3a", 0, 0, 0], ["Ca", "3a", 0, 0, 0.128], ["Ca", "3a", 0, 0, 0.5085], ["Ni", "3a", 0, 0, 0.3159], ["Ni", "3a", 0, 0, 0.8162], ["Ni", "9b", 0.1664, 0.8336, 0.9008], ["Ni", "9b", 0.1681, 0.8319, 0.3979], ["Ag", "3a", 0, 0, 0.6302]], "relaxed_in": "r²SCAN", "before_relaxation": {"source": "a calculated one from the Alexandria database", "space_group": "R3m", "cell": {"a": 5.018, "c": 24.564}, "sites": [["Ca", "3a", 0, 0, 0], ["Ca", "3a", 0, 0, 0.1279], ["Ca", "3a", 0, 0, 0.5084], ["Ni", "3a", 0, 0, 0.3161], ["Ni", "3a", 0, 0, 0.8162], ["Ni", "9b", 0.1665, 0.8335, 0.9006], ["Ni", "9b", 0.1674, 0.8326, 0.3982], ["Ag", "3a", 0, 0, 0.6303]]}}, "notes_on_the_results": {"notes": ["The magnetic order is undecided, since the lowest states are too close to rank with confidence. DFT often gives a metal weak moments that the real one lacks, so this one's may not be real."]}, "run_times": {"relaxation_and_ground_state": ["The learned potential PET-OMat, first guess at the structure, which DFT may not use (12 atoms): 10 s on 4 vCPUs (AMD EPYC).", "r²SCAN single point, 8 runs (12 atoms): from 9 s (256 k-points, light settings) to 44 s (256 k-points, spin-polarised, light settings) on 4 vCPUs (AMD EPYC), summing to 3.4 min.", "r²SCAN single point, 13 runs (spin-polarised): from 21 s (12 atoms, 256 k-points, light settings) to 47 s (24 atoms, 128 k-points, light settings) on 16 vCPUs, summing to 6.2 min.", "r²SCAN relaxation (12 atoms, 256 k-points, spin-polarised, 4 steps): 20 s on 16 vCPUs (AMD EPYC).", "r²SCAN single point (12 atoms, 256 k-points, spin-polarised, light settings): 4.6 min on 4 vCPUs (AMD EPYC).", "r²SCAN single point (12 atoms, 256 k-points, spin-polarised, light settings): 1.7 min on 16 vCPUs (AMD EPYC).", "r²SCAN single point with band energies (12 atoms, 512 k-points, bands at 150 k-points, spin-polarised): 36 s on 16 vCPUs (AMD EPYC).", "Together these used 2.9 vCPU-hours."]}}